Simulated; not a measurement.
{"formula": "Ta4NiSi", "space_group": "I422", "property": "orbital make-up of the electronic states", "method": {"name": "r²SCAN, with Löwdin's projections of the states", "program": "our DFT code", "known_error": "In our tests on 61 crystals, our DFT code and VASP agreed within 0.05 eV on a centre and 1 point on a share nine times in ten, but another choice of orbitals often changes a share by 10 to 60% of itself, and typically moves a centre by 0.1 eV, or by 0.3 for an early metal's d and 0.7 for a metal's p."}, "notes": ["Our DFT code projects the states on free atoms' orbitals, made orthogonal by Löwdin's method, and our own script averages over energy, so counts and shares are approximate.", "A shell's centre is the mean energy of the middle 80% of its filled states, over all its element's atoms, and its marks are the means around their 10% and 90% points. Its count includes its share of the bonds, so a formally empty shell has one too.", "Energies are from the Fermi level, and states are counted down to −12 eV, or −17 for Ta 5d and Si 3p. A shell may have gaps between its marks, so its centre is a mean and needn't be a level. Weight in a distant band can pull a mark far out, and the centre too.", "Densities of states are of both spins, and are converged to about 5%, except beside narrow peaks and in dips. Those at the Fermi level are averaged over about 0.1 eV, so beside a steep edge they take in its tail.", "The rest of the states lies in shells that aren't named, such as most elements' outer s, or in no orbital, as between the atoms. Most metals' empty p shells aren't projected on, so their neighbours' counts and shares take in part of that weight.", "These states are calculated without spin–orbit coupling, which would split Ta 5d."], "values": {"filled_shells": {"Ta 5d": {"electrons_per_atom": 4.0, "centre_eV": -2.19, "lower_mark_eV": -4.9, "upper_mark_eV": -0.5}, "Ni 3d": {"electrons_per_atom": 8.7, "centre_eV": -2.66, "lower_mark_eV": -3.9, "upper_mark_eV": -1.1}, "Si 3p": {"electrons_per_atom": 3.0, "centre_eV": -3.99, "lower_mark_eV": -6.3, "upper_mark_eV": -1.4}}, "states_at_the_fermi_level_per_eV_per_atom": 0.46, "mean_states_per_eV_per_atom_in_ranges_from_the_fermi_level": {"−1.5 to 0 eV": 0.93, "−0.3 to 0 eV": 0.73, "0 to 0.3 eV": 0.42, "0 to 1.5 eV": 0.55}, "shares_at_the_fermi_level_percent": {"Ta 5d": 70, "Ni 3d": 16, "Si 3p": 2, "the rest": 12}, "states_at_the_fermi_level_per_eV_per_atom_of_its_element": {"Ta 5d": 0.48, "Ni 3d": 0.45, "Si 3p": 0.056}}, "structure": {"cell": {"a": 6.185, "c": 4.947}, "sites": [["Ta", "8j", 0.1589, 0.6589, 0.25], ["Ni", "2a", 0, 0, 0], ["Si", "2b", 0, 0, 0.5]], "relaxed_in": "r²SCAN", "starting_structure": "a calculated one from the Open Quantum Materials Database"}, "ground_state": {"method": "r²SCAN", "program": "our DFT code", "energy_above_hull_meV_per_atom": 0, "magnetic_order": "none"}, "notes_on_the_results": {"notes": ["Within 1.5 eV of the Fermi level the density of states, per eV and atom and averaged over about 0.1 eV, is highest (1.37) at the lower end of that range. Within 1.5 eV of the Fermi level it is lowest (0.41) at +1.25 eV."]}, "run_times": {"this_property": ["Our DFT code, r²SCAN single point with density of states (6 atoms, 9×9×9 k-mesh, 17×17×17 k-mesh for the density of states): 19 s on 16 vCPUs (AMD EPYC)."]}}